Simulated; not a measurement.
{"formula": "Co2Al5", "space_group": "P6_3/mmc", "property": "dilute substitutional solute", "of": {"solute": "Sn"}, "method": {"name": "r²SCAN supercell, relaxed in a fixed cell and corrected for its strain", "program": "dft", "known_error": "In pure non-magnetic metals, plain r²SCAN missed 22 measured heats of solution by 0.13 eV on average and up to 0.5, 32 changes of volume by 0.6 Å³ and up to 3.8, with transition metals' the worst, and 18 bindings with a vacancy by 0.07 eV and up to 0.2, and all three heats at saturation were 0.3 to 0.7 eV too high; no compound was checked."}, "notes": ["One atom of Sn took the place of one of Al or Co in a supercell of 84 atoms that repeats every 10.7 Å, and the atoms were relaxed in the fixed cell. Each of five unlike sites was calculated.", "An element's sites are numbered in the order in which the structure lists them."], "values": {"replaces": "Al", "site": ["Al", "6h", 0.5318, 0.0636, 0.25], "heat_of_solution_from_its_element_eV": 0.97, "chemical_potential_of_the_replaced_atom_for_that_heat_from_its_element_eV": -0.24, "heat_of_solution_at_saturation_eV": 0.97, "change_of_volume_Å3_per_solute_atom": 6.6}, "structure": {"cell": {"a": 7.613, "c": 7.52}, "sites": [["Co", "2c", "1/3", "2/3", 0.25], ["Co", "6h", 0.8731, 0.7462, 0.25], ["Al", "2a", 0, 0, 0], ["Al", "6h", 0.5318, 0.0636, 0.25], ["Al", "12k", 0.1938, 0.3876, 0.061]], "relaxed_in": "r²SCAN", "starting_structure": "a measured one from the Crystallography Open Database"}, "ground_state": {"method": "r²SCAN", "program": "dft", "energy_above_hull_meV_per_atom": 0, "magnetic_order": "none"}, "notes_on_the_results": {"notes": ["Its heat of solution on Al2 is 0.97 eV, counted from grey Sn (space group Fd-3m). That is for the growth of the host that favours the solute most, with a chemical potential, counted from the element at 0 K, of −0.24 eV for Al, in equilibrium with solid CoAl from the Materials Project. The heat would be 1.20 eV on Al3, 1.87 eV on Al1, 3.13 eV on Co2 and 4.23 eV on Co1, in the growth that favours each. So those differences needn't be site preferences. The Sn prefers the site of Al2 to that of Co2 by 2.56 eV where the host is grown poorest in Al, and the site of Al2 to that of Co2 by 1.99 eV where it is poorest in Co. None of the compounds of Sn that were calculated would form first in that growth, so the heat at saturation is the same. The higher the heat at saturation, the less dissolves. r²SCAN puts grey tin about 0.1 eV too low beside the metal, which raises a heat that is counted from it.", "With the Sn on Al2, relaxing moves the nearest atoms: 3 Co by 0.05 Å outwards on average; 4 Al by 0.07 Å outwards. The Sn ends 0.06 Å off the site, and as nearest neighbours has 3 Co at 2.46 to 2.67 Å and 4 Al at 2.83 Å. By the cell's stress and the host's bulk modulus, each atom of Sn would swell the crystal by 6.6 Å³, or 49% of a mean atom's volume. For the fixed cell's strain, 0.01 eV has been taken off its energy there. This state has no moments, and no run started with one on the solute.", "On Al3 the Sn would change the volume by +7.1 Å³, and has 4 Co at 2.39 to 2.74 Å and 5 Al at 2.70 to 2.84 Å. On Al1 it would change the volume by +9.0 Å³, and has 6 Co at 2.57 Å and 6 Al at 2.71 Å. On Co2 it would change the volume by +20.0 Å³, and has 10 Al at 2.65 to 2.86 Å and 2 Co at 2.74 Å. On Co1 it would change the volume by +22.8 Å³, and has 9 Al at 2.54 to 2.85 Å.", "No site between the atoms was calculated. Each cell was relaxed again after the Sn had been pushed 0.3 Å off its place, so that no symmetry could hold it. That gained no more than 0.02 eV. A lower form may still have been missed. Zero-point motion and the entropy of vibrations are left out."]}, "run_times": {"this_property": ["Choice of a supercell: 1 s on 16 vCPUs (AMD EPYC).", "r²SCAN single point, 13 runs: from 43 s (84 atoms, 3×3×3 k-mesh, spin-polarised) to 5.9 min (84 atoms, 175 k-points) on 16 vCPUs (AMD EPYC), summing to 26 min.", "r²SCAN relaxation in a fixed cell, 15 runs (84 atoms, 3×3×3 k-mesh): from 29 s to 1.9 min (both of those: 5 steps) on 16 vCPUs (AMD EPYC), summing to 20 min.", "Together these used 12 vCPU-hours.", "Its runs, timed or not, include those on the perfect crystal, but not any shared ones behind its elements' energies and its competing phases."]}}